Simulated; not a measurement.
{"material": "amorphous Al₀.₆Si₀.₄O₀.₆₈N₀.₆₈ on 4H-SiC", "family": "amorphous insulators on GaN and silicon carbide", "design": {"channel": "4H-SiC", "host": "Al", "guest": "Si", "share": 0.4, "nitrogen": 0.5}, "what": "one periodic stack of amorphous Al₀.₆Si₀.₄O₀.₆₈N₀.₆₈ and 4H-SiC(0001), with two interfaces", "formula": "Al31C120H24N41O39Si141", "method": "Quenched from the melt with the learned potential PET-MAD, and partly relaxed in r²SCAN with the channel's inner planes held. The barriers use this stack's line-up, HSE06 edges for the channel, and dielectric-dependent PBE0 edges for the vibrating glass. The channel is two mirrored halves, whose backs are capped with hydrogen and face each other across a gap.", "check_against_measurements": {"summary": "Barriers for holes were compared with 18 photoemission values from three groups, mostly of simple oxides on GaN. A change of insulator within one group's values was 0.63 eV off, against 1.03 eV for predicting no change, but among the metal oxides alone it was hardly better than predicting no change. Barriers for electrons failed the same check (1.6 eV off, no better than no change), and oxynitrides, the interface's own dipole and the other properties are unchecked.", "properties": {"barrier for holes": {"bar": "missed, with an error in a change of 0.63 eV, where 0.5 was allowed and predicting no change gives 1.03", "least_change_taken_as_resolved": "0.65 eV"}}, "failed": {"barrier for electrons": "an error in a change of 1.63 eV, against a bar of 0.50 and 1.60 for predicting no change"}}, "known_limit": "Against 12 measured cases on GaN and SiC, ten of this method's conduction edges were within about 0.8 eV, as often high as low. MgO's was about 3 eV too low, and that of an oxide of Al and Ti 1.5 eV too high. So a change in the barrier for electrons between insulators was no better than predicting none.", "caveats": ["By our own rule, a cell is partly crystallised if its cations' strongest Bragg peak is over half a perfect crystal's. Glassy ones have 0.15 to 0.4 of it, and some lie between.", "The hybrid's gaps of these glasses can miss those of real films by about 2 eV either way. Silica's is 9.9 eV against a measured 8.9 (Afanas'ev and Stesmans, 2000), and MgO's barriers on GaN are 2.3 eV for holes and 0.1 for electrons, against a measured 1.2 and 2.8 (Supardan and colleagues, 2019)."], "against_photoemission": "This very pair wasn't compared. In the check's Al₂O₃ on 4H-SiC, the insulator's conduction edge over the channel's valence edge is 0.82 eV below one group's measured value, and the barrier for holes is 0.71 eV above one group's measured value. Nitrogen moves the valence edge, and this design may miss by another amount.", "quench_ps": 13.8, "partly_crystallised": false, "strongest_bragg_peak_of_the_cations": 0.263, "barriers_ev": {"electrons": 0.878, "holes": 1.506}, "r2scan_gap_at_one_k_point_ev": 2.372, "largest_force_left_ev_angstrom": 0.049, "structure_from_learned_potential": {"lattice_angstrom": [[9.228, 5.328, 0.0], [-9.228, 5.328, 0.0], [0.0, 0.0, 45.048]], "sites_fractional": [["Si", 0.9968, 0.4961, 0.6082], ["Si", 0.1603, 0.831, 0.6075], ["Si", 0.9944, 0.9978, 0.6041], ["Si", 0.1603, 0.3227, 0.6104], ["Si", 0.3314, 0.6692, 0.6095], ["Si", 0.3195, 0.1604, 0.6103], ["Si", 0.5002, 0.5085, 0.6104], ["Si", 0.6639, 0.8407, 0.609], ["Si", 0.4941, 0.9992, 0.6096], ["Si", 0.6536, 0.3288, 0.6106], ["Si", 0.8306, 0.667, 0.6111], ["Si", 0.8291, 0.1673, 0.6074], ["C", 0.1625, 0.6642, 0.5944], ["C", 0.3288, 0.9995, 0.5946], ["C", 0.1627, 0.1655, 0.593], ["C", 0.3287, 0.4974, 0.5967], ["C", 0.4965, 0.8339, 0.5942], ["C", 0.4918, 0.334, 0.5967], ["C", 0.6676, 0.6716, 0.596], ["C", 0.8283, 0.0026, 0.5932], ["C", 0.6625, 0.1679, 0.5952], ["C", 0.8264, 0.497, 0.5969], ["C", 0.9934, 0.8277, 0.5934], ["C", 0.9983, 0.3312, 0.5948], ["Si", 0.1664, 0.6664, 0.5526], ["Si", 0.3327, 0.0, 0.5529], ["Si", 0.1671, 0.1674, 0.552], ["Si", 0.3325, 0.4991, 0.5536], ["Si", 0.4992, 0.8333, 0.5527], ["Si", 0.4983, 0.3334, 0.5536], ["Si", 0.6672, 0.6678, 0.5532], ["Si", 0.8318, 0.0005, 0.5518], ["Si", 0.6658, 0.1671, 0.5528], ["Si", 0.8318, 0.4997, 0.5534], ["Si", 0.9985, 0.8313, 0.552], ["Si", 0.0002, 0.3329, 0.5525], ["C", 0.1667, 0.5, 0.5386], ["C", 0.3333, 0.8333, 0.5386], ["C", 0.1667, 1.0, 0.5386], ["C", 0.3333, 0.3333, 0.5386], ["C", 0.5, 0.6667, 0.5386], ["C", 0.5, 0.1667, 0.5386], ["C", 0.6667, 0.5, 0.5386], ["C", 0.8333, 0.8333, 0.5386], ["C", 0.6667, 1.0, 0.5386], ["C", 0.8333, 0.3333, 0.5386], ["C", 0.0, 0.6667, 0.5386], ["C", 0.0, 0.1667, 0.5386], ["Si", 0.1667, 0.5, 0.4965], ["Si", 0.3333, 0.8333, 0.4965], ["Si", 0.1667, 1.0, 0.4965], ["Si", 0.3333, 0.3333, 0.4965], ["Si", 0.5, 0.6667, 0.4965], ["Si", 0.5, 0.1667, 0.4965], ["Si", 0.6667, 0.5, 0.4965], ["Si", 0.8333, 0.8333, 0.4965], ["Si", 0.6667, 1.0, 0.4965], ["Si", 0.8333, 0.3333, 0.4965], ["Si", 0.0, 0.6667, 0.4965], ["Si", 0.0, 0.1667, 0.4965], ["C", 0.1667, 0.6667, 0.4825], ["C", 0.3333, 0.0, 0.4825], ["C", 0.1667, 0.1667, 0.4825], ["C", 0.3333, 0.5, 0.4825], ["C", 0.5, 0.8333, 0.4825], ["C", 0.5, 0.3333, 0.4825], ["C", 0.6667, 0.6667, 0.4825], ["C", 0.8333, 0.0, 0.4825], ["C", 0.6667, 0.1667, 0.4825], ["C", 0.8333, 0.5, 0.4825], ["C", 0.0, 0.8333, 0.4825], ["C", 0.0, 0.3333, 0.4825], ["Si", 0.1667, 0.6667, 0.4406], ["Si", 0.3333, 0.0, 0.4406], ["Si", 0.1667, 0.1667, 0.4406], ["Si", 0.3333, 0.5, 0.4406], ["Si", 0.5, 0.8333, 0.4406], ["Si", 0.5, 0.3333, 0.4406], ["Si", 0.6667, 0.6667, 0.4406], ["Si", 0.8333, 0.0, 0.4406], ["Si", 0.6667, 0.1667, 0.4406], ["Si", 0.8333, 0.5, 0.4406], ["Si", 0.0, 0.8333, 0.4406], ["Si", 0.0, 0.3333, 0.4406], ["C", 1.0, 0.5, 0.4268], ["C", 0.1667, 0.8333, 0.4268], ["C", 0.0, 0.0, 0.4268], ["C", 0.1667, 0.3333, 0.4268], ["C", 0.3333, 0.6667, 0.4268], ["C", 0.3333, 0.1667, 0.4268], ["C", 0.5, 0.5, 0.4268], ["C", 0.6667, 0.8333, 0.4268], ["C", 0.5, 1.0, 0.4268], ["C", 0.6667, 0.3333, 0.4268], ["C", 0.8333, 0.6667, 0.4268], ["C", 0.8333, 0.1667, 0.4268], ["Si", 1.0, 0.5, 0.3848], ["Si", 0.1667, 0.8333, 0.3848], ["Si", 0.0, 0.0, 0.3848], ["Si", 0.1667, 0.3333, 0.3848], ["Si", 0.3333, 0.6667, 0.3848], ["Si", 0.3333, 0.1667, 0.3848], ["Si", 0.5, 0.5, 0.3848], ["Si", 0.6667, 0.8333, 0.3848], ["Si", 0.5, 1.0, 0.3848], ["Si", 0.6667, 0.3333, 0.3848], ["Si", 0.8333, 0.6667, 0.3848], ["Si", 0.8333, 0.1667, 0.3848], ["C", 0.1667, 0.6667, 0.3708], ["C", 0.3333, 0.0, 0.3708], ["C", 0.1667, 0.1667, 0.3708], ["C", 0.3333, 0.5, 0.3708], ["C", 0.5, 0.8333, 0.3708], ["C", 0.5, 0.3333, 0.3708], ["C", 0.6667, 0.6667, 0.3708], ["C", 0.8333, 0.0, 0.3708], ["C", 0.6667, 0.1667, 0.3708], ["C", 0.8333, 0.5, 0.3708], ["C", 0.0, 0.8333, 0.3708], ["C", 0.0, 0.3333, 0.3708], ["H", 0.1667, 0.6667, 0.347], ["H", 0.3333, 0.0, 0.347], ["H", 0.1667, 0.1667, 0.347], ["H", 0.3333, 0.5, 0.347], ["H", 0.5, 0.8333, 0.347], ["H", 0.5, 0.3333, 0.347], ["H", 0.6667, 0.6667, 0.347], ["H", 0.8333, 0.0, 0.347], ["H", 0.6667, 0.1667, 0.347], ["H", 0.8333, 0.5, 0.347], ["H", 0.0, 0.8333, 0.347], ["H", 0.0, 0.3333, 0.347], ["Si", 0.0079, 0.5075, 0.9992], ["Si", 0.1751, 0.8389, 0.0016], ["Si", 0.011, 0.0079, 0.9993], ["Si", 0.1721, 0.3458, 0.9986], ["Si", 0.3422, 0.679, 0.001], ["Si", 0.3369, 0.1723, 0.0017], ["Si", 0.501, 0.4995, 0.999], ["Si", 0.6751, 0.8418, 0.0001], ["Si", 0.5131, 0.0158, 0.9982], ["Si", 0.6745, 0.3371, 0.9991], ["Si", 0.8384, 0.6706, 0.9991], ["Si", 0.8394, 0.1737, 0.9997], ["C", 0.1725, 0.6722, 0.0149], ["C", 0.3416, 0.0078, 0.0141], ["C", 0.1718, 0.1761, 0.0136], ["C", 0.3399, 0.5084, 0.0138], ["C", 0.5093, 0.8449, 0.0131], ["C", 0.5064, 0.3369, 0.0135], ["C", 0.6689, 0.6691, 0.0126], ["C", 0.8423, 0.0071, 0.0135], ["C", 0.6748, 0.1743, 0.0147], ["C", 0.8386, 0.5053, 0.0127], ["C", 0.0053, 0.8377, 0.0139], ["C", 0.005, 0.3395, 0.0134], ["Si", 0.1671, 0.6671, 0.0562], ["Si", 0.3352, 0.0016, 0.056], ["Si", 0.1668, 0.1682, 0.0558], ["Si", 0.3344, 0.5014, 0.0557], ["Si", 0.5018, 0.8356, 0.0556], ["Si", 0.5013, 0.3338, 0.0558], ["Si", 0.6665, 0.6667, 0.0553], ["Si", 0.8352, 0.0015, 0.0556], ["Si", 0.6677, 0.1677, 0.056], ["Si", 0.8343, 0.5009, 0.0553], ["Si", 0.0005, 0.8338, 0.0558], ["Si", 0.0009, 0.3342, 0.0555], ["C", 0.1667, 0.5, 0.0697], ["C", 0.3333, 0.8333, 0.0697], ["C", 0.1667, 1.0, 0.0697], ["C", 0.3333, 0.3333, 0.0697], ["C", 0.5, 0.6667, 0.0697], ["C", 0.5, 0.1667, 0.0697], ["C", 0.6667, 0.5, 0.0697], ["C", 0.8333, 0.8333, 0.0697], ["C", 0.6667, 1.0, 0.0697], ["C", 0.8333, 0.3333, 0.0697], ["C", 0.0, 0.6667, 0.0697], ["C", 0.0, 0.1667, 0.0697], ["Si", 0.1667, 0.5, 0.1118], ["Si", 0.3333, 0.8333, 0.1118], ["Si", 0.1667, 1.0, 0.1118], ["Si", 0.3333, 0.3333, 0.1118], ["Si", 0.5, 0.6667, 0.1118], ["Si", 0.5, 0.1667, 0.1118], ["Si", 0.6667, 0.5, 0.1118], ["Si", 0.8333, 0.8333, 0.1118], ["Si", 0.6667, 1.0, 0.1118], ["Si", 0.8333, 0.3333, 0.1118], ["Si", 0.0, 0.6667, 0.1118], ["Si", 0.0, 0.1667, 0.1118], ["C", 0.1667, 0.6667, 0.1258], ["C", 0.3333, 0.0, 0.1258], ["C", 0.1667, 0.1667, 0.1258], ["C", 0.3333, 0.5, 0.1258], ["C", 0.5, 0.8333, 0.1258], ["C", 0.5, 0.3333, 0.1258], ["C", 0.6667, 0.6667, 0.1258], ["C", 0.8333, 0.0, 0.1258], ["C", 0.6667, 0.1667, 0.1258], ["C", 0.8333, 0.5, 0.1258], ["C", 0.0, 0.8333, 0.1258], ["C", 0.0, 0.3333, 0.1258], ["Si", 0.1667, 0.6667, 0.1677], ["Si", 0.3333, 0.0, 0.1677], ["Si", 0.1667, 0.1667, 0.1677], ["Si", 0.3333, 0.5, 0.1677], ["Si", 0.5, 0.8333, 0.1677], ["Si", 0.5, 0.3333, 0.1677], ["Si", 0.6667, 0.6667, 0.1677], ["Si", 0.8333, 0.0, 0.1677], ["Si", 0.6667, 0.1667, 0.1677], ["Si", 0.8333, 0.5, 0.1677], ["Si", 0.0, 0.8333, 0.1677], ["Si", 0.0, 0.3333, 0.1677], ["C", 1.0, 0.5, 0.1815], ["C", 0.1667, 0.8333, 0.1815], ["C", 0.0, 0.0, 0.1815], ["C", 0.1667, 0.3333, 0.1815], ["C", 0.3333, 0.6667, 0.1815], ["C", 0.3333, 0.1667, 0.1815], ["C", 0.5, 0.5, 0.1815], ["C", 0.6667, 0.8333, 0.1815], ["C", 0.5, 1.0, 0.1815], ["C", 0.6667, 0.3333, 0.1815], ["C", 0.8333, 0.6667, 0.1815], ["C", 0.8333, 0.1667, 0.1815], ["Si", 1.0, 0.5, 0.2236], ["Si", 0.1667, 0.8333, 0.2236], ["Si", 0.0, 0.0, 0.2236], ["Si", 0.1667, 0.3333, 0.2236], ["Si", 0.3333, 0.6667, 0.2236], ["Si", 0.3333, 0.1667, 0.2236], ["Si", 0.5, 0.5, 0.2236], ["Si", 0.6667, 0.8333, 0.2236], ["Si", 0.5, 1.0, 0.2236], ["Si", 0.6667, 0.3333, 0.2236], ["Si", 0.8333, 0.6667, 0.2236], ["Si", 0.8333, 0.1667, 0.2236], ["C", 0.1667, 0.6667, 0.2376], ["C", 0.3333, 0.0, 0.2376], ["C", 0.1667, 0.1667, 0.2376], ["C", 0.3333, 0.5, 0.2376], ["C", 0.5, 0.8333, 0.2376], ["C", 0.5, 0.3333, 0.2376], ["C", 0.6667, 0.6667, 0.2376], ["C", 0.8333, 0.0, 0.2376], ["C", 0.6667, 0.1667, 0.2376], ["C", 0.8333, 0.5, 0.2376], ["C", 0.0, 0.8333, 0.2376], ["C", 0.0, 0.3333, 0.2376], ["H", 0.1667, 0.6667, 0.2613], ["H", 0.3333, 0.0, 0.2613], ["H", 0.1667, 0.1667, 0.2613], ["H", 0.3333, 0.5, 0.2613], ["H", 0.5, 0.8333, 0.2613], ["H", 0.5, 0.3333, 0.2613], ["H", 0.6667, 0.6667, 0.2613], ["H", 0.8333, 0.0, 0.2613], ["H", 0.6667, 0.1667, 0.2613], ["H", 0.8333, 0.5, 0.2613], ["H", 0.0, 0.8333, 0.2613], ["H", 0.0, 0.3333, 0.2613], ["N", 0.2695, 0.2231, 0.7023], ["O", 0.3455, 0.8489, 0.8138], ["N", 0.7736, 0.4182, 0.6967], ["O", 0.3384, 0.6948, 0.9646], ["Al", 0.7074, 0.9763, 0.8431], ["N", 0.0021, 0.4815, 0.647], ["N", 0.5304, 0.2926, 0.8782], ["O", 0.9222, 0.5123, 0.7473], ["N", 0.0698, 0.1186, 0.7541], ["O", 0.2542, 0.7923, 0.7547], ["N", 0.5311, 0.0393, 0.9601], ["Si", 0.5124, 0.4798, 0.7725], ["Al", 0.2075, 0.4254, 0.8278], ["O", 0.4533, 0.5855, 0.9109], ["Al", 0.676, 0.62, 0.6774], ["N", 0.2697, 0.9518, 0.7002], ["Al", 0.3947, 0.8793, 0.9391], ["Si", 0.162, 0.155, 0.6699], ["N", 0.3322, 0.0712, 0.8436], ["Al", 0.3514, 0.1152, 0.8855], ["O", 0.3188, 0.4982, 0.6947], ["Al", 0.9052, 0.5508, 0.6722], ["Si", 0.448, 0.0229, 0.8276], ["N", 0.6228, 0.6621, 0.7698], ["Al", 0.1835, 0.5394, 0.9457], ["N", 0.8004, 0.9251, 0.7386], ["N", 0.5781, 0.5594, 0.8557], ["O", 0.9875, 0.3252, 0.696], ["O", 0.3755, 0.5608, 0.8131], ["N", 0.1355, 0.285, 0.8002], ["O", 0.5701, 0.9046, 0.7599], ["O", 0.5233, 0.5526, 0.6467], ["O", 0.9879, 0.9874, 0.6393], ["O", 0.0464, 0.2557, 0.8998], ["N", 0.0154, 0.993, 0.9603], ["N", 0.282, 0.9539, 0.9133], ["O", 0.9121, 0.282, 0.8569], ["Al", 0.2516, 0.7075, 0.841], ["Si", 0.7112, 0.365, 0.8882], ["Si", 0.1707, 0.774, 0.9], ["Si", 0.1545, 0.0219, 0.7671], ["Al", 0.2492, 0.2089, 0.8171], ["O", 0.8256, 0.1778, 0.9632], ["O", 0.1636, 0.7863, 0.8626], ["Al", 0.6722, 0.8424, 0.7854], ["N", 0.8093, 0.0173, 0.8778], ["N", 0.7583, 0.2468, 0.9085], ["N", 0.3299, 0.1029, 0.7546], ["N", 0.1256, 0.2827, 0.6492], ["Al", 0.7659, 0.4987, 0.7319], ["Si", 0.8476, 0.856, 0.9514], ["N", 0.2709, 0.3207, 0.8531], ["O", 0.777, 0.6569, 0.7154], ["N", 0.021, 0.9993, 0.6908], ["O", 0.3125, 0.1745, 0.9637], ["Si", 0.6939, 0.1896, 0.9463], ["Al", 0.7275, 0.1531, 0.7925], ["Al", 0.1612, 0.8012, 0.7241], ["Al", 0.4939, 0.2303, 0.776], ["Al", 0.1801, 0.3248, 0.7598], ["Al", 0.3259, 0.9889, 0.6615], ["Al", 0.4085, 0.9066, 0.7732], ["N", 0.8401, 0.6709, 0.6525], ["N", 0.8347, 0.6892, 0.9611], ["O", 0.1994, 0.8585, 0.9655], ["Al", 0.9838, 0.1004, 0.7933], ["O", 0.6178, 0.7972, 0.8253], ["N", 0.5276, 0.0948, 0.7937], ["N", 0.824, 0.4701, 0.8585], ["O", 0.0913, 0.4204, 0.7504], ["N", 0.3306, 0.677, 0.6472], ["Al", 0.4809, 0.3644, 0.8441], ["O", 0.8303, 0.1762, 0.6461], ["O", 0.5385, 0.4373, 0.6934], ["N", 0.785, 0.1871, 0.7534], ["N", 0.1089, 0.0116, 0.8051], ["N", 0.4976, 0.0107, 0.6472], ["Al", 0.776, 0.6145, 0.8617], ["Al", 0.9184, 0.3695, 0.7672], ["Al", 0.0005, 0.8618, 0.6619], ["N", 0.7968, 0.028, 0.8051], ["O", 0.6645, 0.021, 0.7016], ["O", 0.9105, 0.8007, 0.8565], ["Al", 0.653, 0.0082, 0.6636], ["O", 0.0272, 0.5162, 0.9635], ["Si", 0.7151, 0.03, 0.7353], ["N", 0.322, 0.2908, 0.9116], ["O", 0.5776, 0.0318, 0.8476], ["N", 0.8481, 0.3436, 0.804], ["O", 0.6663, 0.8669, 0.6449], ["Si", 0.9913, 0.3177, 0.6609], ["O", 0.705, 0.8558, 0.9637], ["O", 0.0064, 0.7037, 0.9124], ["O", 0.1053, 0.5231, 0.834], ["O", 0.6304, 0.3279, 0.6473], ["O", 0.5056, 0.8593, 0.9129], ["N", 0.3887, 0.6873, 0.8618], ["Si", 0.8751, 0.1933, 0.888], ["Si", 0.3738, 0.3995, 0.7101], ["Si", 0.4066, 0.7, 0.8992], ["N", 0.1168, 0.0509, 0.8795], ["Al", 0.6765, 0.7322, 0.7309], ["O", 0.841, 0.8144, 0.9154], ["Al", 0.4367, 0.6298, 0.6698], ["O", 0.6149, 0.4045, 0.7577], ["N", 0.0778, 0.6428, 0.6977], ["Al", 0.9174, 0.933, 0.8827], ["Si", 0.4915, 0.6456, 0.8397], ["O", 0.0496, 0.8814, 0.7441], ["N", 0.7159, 0.5228, 0.9051], ["Si", 0.6081, 0.327, 0.6832], ["N", 0.1503, 0.8237, 0.6461], ["Al", 0.5121, 0.4674, 0.8976], ["Al", 0.1239, 0.9376, 0.8456], ["Si", 0.338, 0.114, 0.7155], ["Si", 0.3206, 0.332, 0.9481], ["N", 0.3724, 0.4156, 0.7479], ["Al", 0.0292, 0.4761, 0.7184], ["N", 0.2873, 0.1352, 0.6478], ["O", 0.6848, 0.326, 0.9625], ["Si", 0.9151, 0.4101, 0.8369], ["N", 0.4502, 0.3401, 0.8028], ["N", 0.233, 0.6625, 0.9121], ["O", 0.5086, 0.191, 0.7042], ["N", 0.1924, 0.3702, 0.9603], ["Al", 0.173, 0.6716, 0.6616], ["O", 0.4768, 0.4576, 0.9629], ["Al", 0.1878, 0.9955, 0.9454], ["Si", 0.1791, 0.2342, 0.8859], ["Si", 0.8481, 0.6554, 0.9252], ["Si", 0.9765, 0.9862, 0.7269], ["O", 0.5897, 0.7094, 0.6951]]}, "structure_after_r2scan": {"lattice_angstrom": [[9.228, 5.328, 0.0], [-9.228, 5.328, 0.0], [0.0, 0.0, 45.048]], "sites_fractional": [["Si", 0.9946, 0.492, 0.6076], ["Si", 0.1586, 0.8271, 0.6073], ["Si", 0.9957, 0.9964, 0.6044], ["Si", 0.1582, 0.3195, 0.6098], ["Si", 0.3301, 0.6654, 0.6095], ["Si", 0.3196, 0.1574, 0.61], ["Si", 0.4979, 0.5044, 0.6097], ["Si", 0.663, 0.837, 0.6088], ["Si", 0.4929, 0.9956, 0.6094], ["Si", 0.6517, 0.3254, 0.6097], ["Si", 0.8279, 0.662, 0.6107], ["Si", 0.827, 0.1637, 0.6071], ["C", 0.1612, 0.661, 0.5942], ["C", 0.3277, 0.996, 0.5944], ["C", 0.1624, 0.163, 0.5928], ["C", 0.3269, 0.4944, 0.5964], ["C", 0.4955, 0.8305, 0.5942], ["C", 0.4907, 0.3313, 0.5961], ["C", 0.6658, 0.6682, 0.5958], ["C", 0.829, 0.9996, 0.5936], ["C", 0.6609, 0.1646, 0.595], ["C", 0.8252, 0.4937, 0.5965], ["C", 0.9917, 0.8255, 0.5936], ["C", 0.9961, 0.3278, 0.5943], ["Si", 0.1663, 0.6659, 0.5525], ["Si", 0.3326, 0.9994, 0.5528], ["Si", 0.1671, 0.167, 0.5519], ["Si", 0.3321, 0.4985, 0.5534], ["Si", 0.4989, 0.8327, 0.5527], ["Si", 0.4978, 0.3328, 0.5533], ["Si", 0.6671, 0.6673, 0.5531], ["Si", 0.8321, 0.0001, 0.552], ["Si", 0.6655, 0.1664, 0.5527], ["Si", 0.8315, 0.4991, 0.5532], ["Si", 0.9981, 0.831, 0.5521], ["Si", 0.9998, 0.3322, 0.5523], ["C", 0.1667, 0.5, 0.5386], ["C", 0.3333, 0.8333, 0.5386], ["C", 0.1667, 1.0, 0.5386], ["C", 0.3333, 0.3333, 0.5386], ["C", 0.5, 0.6667, 0.5386], ["C", 0.5, 0.1667, 0.5386], ["C", 0.6667, 0.5, 0.5386], ["C", 0.8333, 0.8333, 0.5386], ["C", 0.6667, 1.0, 0.5386], ["C", 0.8333, 0.3333, 0.5386], ["C", 0.0, 0.6667, 0.5386], ["C", 0.0, 0.1667, 0.5386], ["Si", 0.1667, 0.5, 0.4965], ["Si", 0.3333, 0.8333, 0.4965], ["Si", 0.1667, 1.0, 0.4965], ["Si", 0.3333, 0.3333, 0.4965], ["Si", 0.5, 0.6667, 0.4965], ["Si", 0.5, 0.1667, 0.4965], ["Si", 0.6667, 0.5, 0.4965], ["Si", 0.8333, 0.8333, 0.4965], ["Si", 0.6667, 1.0, 0.4965], ["Si", 0.8333, 0.3333, 0.4965], ["Si", 0.0, 0.6667, 0.4965], ["Si", 0.0, 0.1667, 0.4965], ["C", 0.1667, 0.6667, 0.4825], ["C", 0.3333, 0.0, 0.4825], ["C", 0.1667, 0.1667, 0.4825], ["C", 0.3333, 0.5, 0.4825], ["C", 0.5, 0.8333, 0.4825], ["C", 0.5, 0.3333, 0.4825], ["C", 0.6667, 0.6667, 0.4825], ["C", 0.8333, 0.0, 0.4825], ["C", 0.6667, 0.1667, 0.4825], ["C", 0.8333, 0.5, 0.4825], ["C", 0.0, 0.8333, 0.4825], ["C", 0.0, 0.3333, 0.4825], ["Si", 0.1667, 0.6667, 0.4406], ["Si", 0.3333, 0.0, 0.4406], ["Si", 0.1667, 0.1667, 0.4406], ["Si", 0.3333, 0.5, 0.4406], ["Si", 0.5, 0.8333, 0.4406], ["Si", 0.5, 0.3333, 0.4406], ["Si", 0.6667, 0.6667, 0.4406], ["Si", 0.8333, 0.0, 0.4406], ["Si", 0.6667, 0.1667, 0.4406], ["Si", 0.8333, 0.5, 0.4406], ["Si", 0.0, 0.8333, 0.4406], ["Si", 0.0, 0.3333, 0.4406], ["C", 1.0, 0.5, 0.4268], ["C", 0.1667, 0.8333, 0.4268], ["C", 0.0, 0.0, 0.4268], ["C", 0.1667, 0.3333, 0.4268], ["C", 0.3333, 0.6667, 0.4268], ["C", 0.3333, 0.1667, 0.4268], ["C", 0.5, 0.5, 0.4268], ["C", 0.6667, 0.8333, 0.4268], ["C", 0.5, 1.0, 0.4268], ["C", 0.6667, 0.3333, 0.4268], ["C", 0.8333, 0.6667, 0.4268], ["C", 0.8333, 0.1667, 0.4268], ["Si", 1.0, 0.5, 0.3848], ["Si", 0.1667, 0.8333, 0.3848], ["Si", 0.0, 0.0, 0.3848], ["Si", 0.1667, 0.3333, 0.3848], ["Si", 0.3333, 0.6667, 0.3848], ["Si", 0.3333, 0.1667, 0.3848], ["Si", 0.5, 0.5, 0.3848], ["Si", 0.6667, 0.8333, 0.3848], ["Si", 0.5, 1.0, 0.3848], ["Si", 0.6667, 0.3333, 0.3848], ["Si", 0.8333, 0.6667, 0.3848], ["Si", 0.8333, 0.1667, 0.3848], ["C", 0.1667, 0.6667, 0.3708], ["C", 0.3333, 0.0, 0.3708], ["C", 0.1667, 0.1667, 0.3708], ["C", 0.3333, 0.5, 0.3708], ["C", 0.5, 0.8333, 0.3708], ["C", 0.5, 0.3333, 0.3708], ["C", 0.6667, 0.6667, 0.3708], ["C", 0.8333, 0.0, 0.3708], ["C", 0.6667, 0.1667, 0.3708], ["C", 0.8333, 0.5, 0.3708], ["C", 0.0, 0.8333, 0.3708], ["C", 0.0, 0.3333, 0.3708], ["H", 0.1667, 0.6667, 0.347], ["H", 0.3333, 0.0, 0.347], ["H", 0.1667, 0.1667, 0.347], ["H", 0.3333, 0.5, 0.347], ["H", 0.5, 0.8333, 0.347], ["H", 0.5, 0.3333, 0.347], ["H", 0.6667, 0.6667, 0.347], ["H", 0.8333, 0.0, 0.347], ["H", 0.6667, 0.1667, 0.347], ["H", 0.8333, 0.5, 0.347], ["H", 0.0, 0.8333, 0.347], ["H", 0.0, 0.3333, 0.347], ["Si", 0.0057, 0.5033, 0.9995], ["Si", 0.1734, 0.8346, 0.0017], ["Si", 0.0082, 0.0027, 0.999], ["Si", 0.1697, 0.3411, 0.9988], ["Si", 0.3398, 0.6745, 0.0008], ["Si", 0.3348, 0.1679, 0.0015], ["Si", 0.4985, 0.4948, 0.9989], ["Si", 0.6735, 0.8371, 0.9999], ["Si", 0.5105, 0.0107, 0.9984], ["Si", 0.6728, 0.3326, 0.9991], ["Si", 0.8359, 0.6649, 0.9994], ["Si", 0.8372, 0.1692, 0.9998], ["C", 0.1709, 0.6685, 0.0149], ["C", 0.3395, 0.0042, 0.0141], ["C", 0.1698, 0.1717, 0.0135], ["C", 0.338, 0.5049, 0.0137], ["C", 0.5076, 0.8404, 0.0128], ["C", 0.5048, 0.3328, 0.0133], ["C", 0.6668, 0.6649, 0.0126], ["C", 0.8403, 0.0033, 0.0133], ["C", 0.6727, 0.1701, 0.0147], ["C", 0.8367, 0.5007, 0.0128], ["C", 0.0034, 0.8335, 0.0138], ["C", 0.0028, 0.3354, 0.0135], ["Si", 0.1669, 0.6665, 0.0562], ["Si", 0.335, 0.0011, 0.056], ["Si", 0.1663, 0.1674, 0.0557], ["Si", 0.3342, 0.501, 0.0556], ["Si", 0.5016, 0.8348, 0.0555], ["Si", 0.5011, 0.333, 0.0557], ["Si", 0.6658, 0.6657, 0.0553], ["Si", 0.8349, 0.0009, 0.0556], ["Si", 0.6673, 0.167, 0.056], ["Si", 0.8339, 0.5, 0.0554], ["Si", 0.0002, 0.8331, 0.0557], ["Si", 0.0005, 0.3335, 0.0556], ["C", 0.1667, 0.5, 0.0697], ["C", 0.3333, 0.8333, 0.0697], ["C", 0.1667, 1.0, 0.0697], ["C", 0.3333, 0.3333, 0.0697], ["C", 0.5, 0.6667, 0.0697], ["C", 0.5, 0.1667, 0.0697], ["C", 0.6667, 0.5, 0.0697], ["C", 0.8333, 0.8333, 0.0697], ["C", 0.6667, 1.0, 0.0697], ["C", 0.8333, 0.3333, 0.0697], ["C", 0.0, 0.6667, 0.0697], ["C", 0.0, 0.1667, 0.0697], ["Si", 0.1667, 0.5, 0.1118], ["Si", 0.3333, 0.8333, 0.1118], ["Si", 0.1667, 1.0, 0.1118], ["Si", 0.3333, 0.3333, 0.1118], ["Si", 0.5, 0.6667, 0.1118], ["Si", 0.5, 0.1667, 0.1118], ["Si", 0.6667, 0.5, 0.1118], ["Si", 0.8333, 0.8333, 0.1118], ["Si", 0.6667, 1.0, 0.1118], ["Si", 0.8333, 0.3333, 0.1118], ["Si", 0.0, 0.6667, 0.1118], ["Si", 0.0, 0.1667, 0.1118], ["C", 0.1667, 0.6667, 0.1258], ["C", 0.3333, 0.0, 0.1258], ["C", 0.1667, 0.1667, 0.1258], ["C", 0.3333, 0.5, 0.1258], ["C", 0.5, 0.8333, 0.1258], ["C", 0.5, 0.3333, 0.1258], ["C", 0.6667, 0.6667, 0.1258], ["C", 0.8333, 0.0, 0.1258], ["C", 0.6667, 0.1667, 0.1258], ["C", 0.8333, 0.5, 0.1258], ["C", 0.0, 0.8333, 0.1258], ["C", 0.0, 0.3333, 0.1258], ["Si", 0.1667, 0.6667, 0.1677], ["Si", 0.3333, 0.0, 0.1677], ["Si", 0.1667, 0.1667, 0.1677], ["Si", 0.3333, 0.5, 0.1677], ["Si", 0.5, 0.8333, 0.1677], ["Si", 0.5, 0.3333, 0.1677], ["Si", 0.6667, 0.6667, 0.1677], ["Si", 0.8333, 0.0, 0.1677], ["Si", 0.6667, 0.1667, 0.1677], ["Si", 0.8333, 0.5, 0.1677], ["Si", 0.0, 0.8333, 0.1677], ["Si", 0.0, 0.3333, 0.1677], ["C", 1.0, 0.5, 0.1815], ["C", 0.1667, 0.8333, 0.1815], ["C", 0.0, 0.0, 0.1815], ["C", 0.1667, 0.3333, 0.1815], ["C", 0.3333, 0.6667, 0.1815], ["C", 0.3333, 0.1667, 0.1815], ["C", 0.5, 0.5, 0.1815], ["C", 0.6667, 0.8333, 0.1815], ["C", 0.5, 1.0, 0.1815], ["C", 0.6667, 0.3333, 0.1815], ["C", 0.8333, 0.6667, 0.1815], ["C", 0.8333, 0.1667, 0.1815], ["Si", 1.0, 0.5, 0.2236], ["Si", 0.1667, 0.8333, 0.2236], ["Si", 0.0, 0.0, 0.2236], ["Si", 0.1667, 0.3333, 0.2236], ["Si", 0.3333, 0.6667, 0.2236], ["Si", 0.3333, 0.1667, 0.2236], ["Si", 0.5, 0.5, 0.2236], ["Si", 0.6667, 0.8333, 0.2236], ["Si", 0.5, 1.0, 0.2236], ["Si", 0.6667, 0.3333, 0.2236], ["Si", 0.8333, 0.6667, 0.2236], ["Si", 0.8333, 0.1667, 0.2236], ["C", 0.1667, 0.6667, 0.2376], ["C", 0.3333, 0.0, 0.2376], ["C", 0.1667, 0.1667, 0.2376], ["C", 0.3333, 0.5, 0.2376], ["C", 0.5, 0.8333, 0.2376], ["C", 0.5, 0.3333, 0.2376], ["C", 0.6667, 0.6667, 0.2376], ["C", 0.8333, 0.0, 0.2376], ["C", 0.6667, 0.1667, 0.2376], ["C", 0.8333, 0.5, 0.2376], ["C", 0.0, 0.8333, 0.2376], ["C", 0.0, 0.3333, 0.2376], ["H", 0.1667, 0.6667, 0.2613], ["H", 0.3333, 0.0, 0.2613], ["H", 0.1667, 0.1667, 0.2613], ["H", 0.3333, 0.5, 0.2613], ["H", 0.5, 0.8333, 0.2613], ["H", 0.5, 0.3333, 0.2613], ["H", 0.6667, 0.6667, 0.2613], ["H", 0.8333, 0.0, 0.2613], ["H", 0.6667, 0.1667, 0.2613], ["H", 0.8333, 0.5, 0.2613], ["H", 0.0, 0.8333, 0.2613], ["H", 0.0, 0.3333, 0.2613], ["N", 0.2538, 0.2064, 0.7013], ["O", 0.3354, 0.8234, 0.8136], ["N", 0.7602, 0.4017, 0.6954], ["O", 0.3331, 0.6887, 0.9642], ["Al", 0.7005, 0.9556, 0.8428], ["N", 0.9981, 0.4748, 0.6464], ["N", 0.5196, 0.2709, 0.8782], ["O", 0.9113, 0.4901, 0.7462], ["N", 0.0583, 0.0984, 0.7539], ["O", 0.2457, 0.7752, 0.7537], ["N", 0.5277, 0.0315, 0.96], ["Si", 0.5028, 0.4583, 0.772], ["Al", 0.1988, 0.4043, 0.8275], ["O", 0.4524, 0.5751, 0.9108], ["Al", 0.6675, 0.606, 0.6767], ["N", 0.2582, 0.9376, 0.6993], ["Al", 0.389, 0.8703, 0.9397], ["Si", 0.1479, 0.1376, 0.6678], ["N", 0.3226, 0.046, 0.8429], ["Al", 0.343, 0.09, 0.8841], ["O", 0.3082, 0.4848, 0.6949], ["Al", 0.8962, 0.5363, 0.6721], ["Si", 0.4383, 0.9991, 0.8269], ["N", 0.6145, 0.6404, 0.7697], ["Al", 0.1773, 0.5291, 0.9461], ["N", 0.7889, 0.9033, 0.739], ["N", 0.5699, 0.5399, 0.8558], ["O", 0.9796, 0.3163, 0.6953], ["O", 0.3666, 0.5406, 0.8133], ["N", 0.1278, 0.2647, 0.7998], ["O", 0.5598, 0.8799, 0.7599], ["O", 0.5178, 0.5452, 0.6461], ["O", 0.0023, 0.9899, 0.6401], ["O", 0.0391, 0.2375, 0.8987], ["N", 0.0114, 0.9828, 0.9598], ["N", 0.2724, 0.9353, 0.9131], ["O", 0.8975, 0.2591, 0.8564], ["Al", 0.2417, 0.6852, 0.8415], ["Si", 0.7015, 0.3463, 0.888], ["Si", 0.161, 0.7536, 0.9003], ["Si", 0.1446, 0.0031, 0.7668], ["Al", 0.2412, 0.1888, 0.8166], ["O", 0.8226, 0.17, 0.9633], ["O", 0.1543, 0.7651, 0.8628], ["Al", 0.6654, 0.821, 0.7852], ["N", 0.8023, 0.9985, 0.8775], ["N", 0.7512, 0.2306, 0.9085], ["N", 0.3182, 0.0872, 0.7537], ["N", 0.1192, 0.2753, 0.6483], ["Al", 0.7557, 0.4787, 0.7311], ["Si", 0.8445, 0.8444, 0.951], ["N", 0.2642, 0.3006, 0.8525], ["O", 0.7653, 0.6372, 0.7151], ["N", 0.0078, 0.9812, 0.6909], ["O", 0.308, 0.1669, 0.9635], ["Si", 0.6901, 0.1801, 0.9466], ["Al", 0.7171, 0.1316, 0.7926], ["Al", 0.1536, 0.7882, 0.7234], ["Al", 0.4834, 0.2078, 0.7753], ["Al", 0.1707, 0.3045, 0.7594], ["Al", 0.3221, 0.9812, 0.661], ["Al", 0.3987, 0.8795, 0.7733], ["N", 0.8347, 0.6611, 0.6521], ["N", 0.83, 0.6784, 0.9612], ["O", 0.1991, 0.8524, 0.9656], ["Al", 0.9751, 0.0808, 0.7931], ["O", 0.6105, 0.776, 0.8251], ["N", 0.5147, 0.0696, 0.7926], ["N", 0.8142, 0.4507, 0.8583], ["O", 0.0817, 0.3998, 0.7502], ["N", 0.3258, 0.6689, 0.6473], ["Al", 0.4729, 0.3455, 0.8439], ["O", 0.8261, 0.1711, 0.6459], ["O", 0.5249, 0.4217, 0.6923], ["N", 0.773, 0.1644, 0.7534], ["N", 0.0998, 0.9915, 0.8048], ["N", 0.4944, 0.0043, 0.647], ["Al", 0.7685, 0.5965, 0.862], ["Al", 0.9064, 0.3469, 0.7663], ["Al", 0.9957, 0.8487, 0.6621], ["N", 0.7882, 0.0072, 0.8048], ["O", 0.6536, 0.0015, 0.7018], ["O", 0.9041, 0.7826, 0.8564], ["Al", 0.6475, 0.9987, 0.6637], ["O", 0.0231, 0.5103, 0.9638], ["Si", 0.7033, 0.0074, 0.7355], ["N", 0.3149, 0.2826, 0.9117], ["O", 0.5708, 0.0115, 0.8463], ["N", 0.8387, 0.3236, 0.8035], ["O", 0.6679, 0.8638, 0.6447], ["Si", 0.987, 0.3114, 0.6603], ["O", 0.7037, 0.8472, 0.9634], ["O", 0.9964, 0.6829, 0.9124], ["O", 0.0955, 0.5011, 0.8341], ["O", 0.6237, 0.321, 0.6461], ["O", 0.491, 0.8442, 0.9125], ["N", 0.3812, 0.6687, 0.8619], ["Si", 0.8665, 0.1742, 0.8878], ["Si", 0.3606, 0.382, 0.7095], ["Si", 0.3975, 0.6833, 0.8993], ["N", 0.1128, 0.0342, 0.879], ["Al", 0.6645, 0.711, 0.7307], ["O", 0.8366, 0.7995, 0.9152], ["Al", 0.4266, 0.6152, 0.67], ["O", 0.6044, 0.3823, 0.7569], ["N", 0.07, 0.6294, 0.6974], ["Al", 0.913, 0.917, 0.8826], ["Si", 0.483, 0.6259, 0.8398], ["O", 0.0391, 0.862, 0.7439], ["N", 0.708, 0.5063, 0.9049], ["Si", 0.5951, 0.3128, 0.682], ["N", 0.1461, 0.8156, 0.6457], ["Al", 0.5035, 0.451, 0.8975], ["Al", 0.1147, 0.9165, 0.8452], ["Si", 0.3248, 0.0997, 0.7147], ["Si", 0.3151, 0.3245, 0.948], ["N", 0.3627, 0.3967, 0.7474], ["Al", 0.029, 0.4654, 0.7186], ["N", 0.2867, 0.1295, 0.6474], ["O", 0.6836, 0.3191, 0.9624], ["Si", 0.9044, 0.3895, 0.8366], ["N", 0.4423, 0.3193, 0.8024], ["N", 0.2207, 0.6387, 0.9111], ["O", 0.4946, 0.1762, 0.7026], ["N", 0.1876, 0.363, 0.9603], ["Al", 0.1667, 0.6628, 0.6613], ["O", 0.471, 0.4497, 0.9629], ["Al", 0.184, 0.9862, 0.9452], ["Si", 0.1743, 0.2179, 0.8856], ["Si", 0.8395, 0.6381, 0.9255], ["Si", 0.9643, 0.966, 0.7269], ["O", 0.5803, 0.6936, 0.695]]}, "definitions": "The barrier for holes is the channel's valence edge less the insulator's, and that for electrons is the insulator's conduction edge less the channel's. By our own rule, the glass's valence edge passes over one filled level for every 20 anions, which in oxides usually puts it 0.2 to 0.7 eV under the highest, and with nitrogen can put it further. Its conduction edge passes over up to as many empty levels that are spread over fewer than ten atoms.", "run_times": ["r²SCAN and HSE06 on the channel's crystal (8 atoms): 8 s on 16 vCPUs (Intel Xeon).", "melt, quench and vibrations of the glass with PET-MAD, 6 runs (130 atoms): 3,363 to 4,250 s each on 4 vCPUs (AMD EPYC).", "r²SCAN relaxation of the glass in the DFT code, 6 runs (130 atoms): 141 to 482 s each on 16 vCPUs (AMD EPYC, Intel Xeon).", "levels of the glass in the DFT code, once with HSE06 and twice with dielectric-dependent PBE0, 6 runs (130 atoms): 267 to 592 s each on 16 vCPUs (Intel Xeon).", "melt and quench of the insulator on the channel with PET-MAD, 10 runs (300 atoms): 1,216 to 1,930 s each on 16 vCPUs (AMD EPYC, Intel Xeon).", "r²SCAN relaxation of the stack in the DFT code, 10 runs (396 atoms): 212 to 589 s each on 16 vCPUs (Intel Xeon)."]}